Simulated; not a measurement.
{"formula": "LiZr3Se6", "space_group": "P-3m1", "property": "orbital make-up of the electronic states", "method": {"name": "r²SCAN+rVV10, with Löwdin's projections of the states", "program": "our DFT code", "known_error": "In our tests on 61 crystals, our DFT code and VASP agreed within 0.05 eV on a centre and 1 point on a share nine times in ten, but another choice of orbitals often changes a share by 10 to 60% of itself, and typically moves a centre by 0.1 eV, or by 0.3 for an early metal's d and 0.7 for a metal's p."}, "notes": ["Our DFT code projects the states on free atoms' orbitals, made orthogonal by Löwdin's method, and our own script averages over energy, so counts and shares are approximate.", "A shell's centre is the mean energy of the middle 80% of its filled states, over all its element's atoms, and its marks are the means around their 10% and 90% points. Its count includes its share of the bonds, so a formally empty shell has one too.", "Energies are from the Fermi level, and states are counted down to −17 eV. A shell may have gaps between its marks, so its centre is a mean and needn't be a level. Weight in a distant band can pull a mark far out, and the centre too.", "Densities of states are of both spins, and are converged to about 5%, except beside narrow peaks and in dips. Those at the Fermi level are averaged over about 0.1 eV, so beside a steep edge they take in its tail.", "The rest of the states lies in shells that aren't named, such as most elements' outer s, or in no orbital, as between the atoms. Most metals' empty p shells aren't projected on, so their neighbours' counts and shares take in part of that weight.", "These states are calculated without spin–orbit coupling, which would split Se 4p."], "caution": "The crystal's structure or ground state is in some doubt; see the notes after the results.", "structure": {"cell": {"a": 3.761, "c": 18.991}, "sites": [["Li", "1a", 0, 0, 0], ["Zr", "1b", 0, 0, 0.5], ["Zr", "2c", 0, 0, 0.1757], ["Se", "2d", "1/3", "2/3", 0.0865], ["Se", "2d", "1/3", "2/3", 0.4167], ["Se", "2d", "1/3", "2/3", 0.7424]], "relaxed_in": "r²SCAN+rVV10", "starting_structure": "a calculated one, made by putting other elements into a structure from the Materials Project or the Crystallography Open Database and relaxing it with the learned potential PET-OMat"}, "values": {"filled_shells": {"Zr 4d": {"electrons_per_atom": 2.8, "centre_eV": null, "lower_mark_eV": null, "upper_mark_eV": -1.3}, "Se 4p": {"electrons_per_atom": 4.6, "centre_eV": -3.6, "lower_mark_eV": -5.2, "upper_mark_eV": -2.0}}, "states_at_the_fermi_level_per_eV_per_atom": 0.29, "mean_states_per_eV_per_atom_in_ranges_from_the_fermi_level": {"−1.5 to 0 eV": 0.12, "−0.3 to 0 eV": 0.25, "0 to 0.3 eV": 0.42, "0 to 1.5 eV": 0.56}, "shares_at_the_fermi_level_percent": {"Zr 4d": 75, "Se 4p": 19, "the rest": 6}, "states_at_the_fermi_level_per_eV_per_atom_of_its_element": {"Zr 4d": 0.72, "Se 4p": 0.091}}, "ground_state": {"method": "r²SCAN+rVV10", "program": "our DFT code", "energy_above_hull_meV_per_atom": 10, "magnetic_order": "none"}, "notes_on_the_results": {"notes": ["Part of Zr 4d lies far down, among the s bands, which pull its lower mark down to −9.6 eV, and can pull its centre too, which comes out at −3.81 eV, so neither is given as a value.", "Within 1.5 eV of the Fermi level the density of states, per eV and atom and averaged over about 0.1 eV, is highest (0.67) at +0.50 eV. Unaveraged, it is under 0.002, as in a gap or a very light band, from about −0.79 to −0.49 eV.", "The remaining notes are on the crystal's structure and ground state.", "The crystal's relaxation moved far from the starting structure."]}, "run_times": {"this_property": ["Our DFT code, r²SCAN+rVV10 single point with density of states (10 atoms, 363 k-points, 1,600-point k-mesh for the density of states): 25 s on 16 vCPUs (Intel Xeon)."]}}